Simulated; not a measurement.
{"formula": "LaSc2Al", "space_group": "P4/mmm", "property": "Bader charges", "method": {"name": "r²SCAN, with Bader's analysis of the density", "program": "our DFT code", "known_error": "In our tests on over 100 crystals, our DFT code's and VASP's mean charges of an element differed by 0.01 e in the median, and by about 0.3 e at most, in perchlorates, where our DFT code's match a calculation with all the electrons."}, "notes": ["A Bader charge is not an oxidation state: in a salt it's usually smaller, and in an alloy it also counts how the atoms share the space.", "Our own script averages the atoms' charges, and gives any maximum of the density on a bond between two like atoms of a non-metal or metalloid to those atoms.", "Electrons between the atoms, as in an electride, count as an atom's unless the density has a maximum there."], "caution": "The crystal's structure or ground state is in some doubt; see the notes after the results.", "values": {"mean_charges_e": {"La": -0.18, "Sc": 0.98, "Al": -1.78}, "mean_basin_volumes_Å3": {"La": 34.7, "Sc": 16.9, "Al": 31.3}}, "structure": {"cell": {"a": 3.382, "c": 8.727}, "sites": [["La", "1a", 0, 0, 0], ["Sc", "2h", 0.5, 0.5, 0.3013], ["Al", "1b", 0, 0, 0.5]], "relaxed_in": "r²SCAN", "starting_structure": "a calculated one from the Alexandria database"}, "ground_state": {"method": "r²SCAN", "program": "our DFT code", "energy_above_hull_meV_per_atom": 81, "magnetic_order": "antiferromagnetic"}, "notes_on_the_results": {"notes": ["The remaining notes are on the crystal's structure and ground state.", "Only some starts reach its moments, and DFT often gives such a metal moments that the real one lacks, so this one's may not be real."]}, "run_times": {"this_property": ["Our DFT code, r²SCAN single point with Bader charges (8 atoms, 1,176 k-points, spin-polarised): 39 s on 16 vCPUs (AMD EPYC)."]}}